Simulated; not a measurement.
{"formula": "CeB6", "space_group": "Pm-3m", "property": "relaxed structure and ground state", "method": {"name": "LAK", "program": "VASP 6.6.1", "in_general": "The crystal is relaxed with density functional theory in VASP, a plane-wave PAW code, using LAK, a meta-GGA functional, with spin. DFT starts from a learned potential's guess (PET-MAD or PET-OMat) where that lies near the starting structure, and from the starting structure too where the guess goes far. A few collinear magnetic orders are tried wherever a moment survives, and the relaxation keeps the starting symmetry unless such an order lowers it. All this is at 0 K, for perfectly ordered crystals, without zero-point energy, spin–orbit coupling, a Hubbard U or long-range dispersion forces. VASP gives the energies, forces and stresses, and our own optimiser moves the atoms and the cell, with the stress corrected for the finite cutoff."}, "notes": ["Ce's 4f electrons are in the valence. Functionals often place such levels poorly, and we haven't tested LAK on them."], "caution": "Some of these results are doubtful; see the notes after them.", "values": {"volume_Å3_per_atom": 10.23, "density_g_per_cm3": 4.75, "formation_energy_eV_per_atom": -0.571, "band_gap_eV": 0.0, "magnetic_order": "antiferromagnetic", "net_spin_moment_μB_per_formula_unit": 0.0, "largest_atomic_spin_moment_μB": 1.11}, "structure": {"cell": {"a": 4.153}, "sites": [["Ce", "1a", 0, 0, 0], ["B", "6f", 0.2001, 0.5, 0.5]], "relaxed_in": "LAK", "starting_structure": "a measured one from the Crystallography Open Database", "before_relaxation": {"space_group": "Pm-3m", "cell": {"a": 4.141}, "sites": [["Ce", "1a", 0, 0, 0], ["B", "6f", 0.2011, 0.5, 0.5]]}}, "measured": ["Measured at 298 K: a = 4.141 Å (Tanaka and Ōnuki, Acta Crystallographica B, 2002; COD 2103136). The relaxed volume is 0.9% larger. In the measured cell, the relaxed fractional coordinates put every atom within 0.01 Å of its measured place."], "notes_on_the_results": {"notes": ["Relaxed CeB₆: space group Pm-3m, 7 atoms in the primitive cell, 10.23 Å³ per atom, 4.75 g/cm³", "Neighbours: Ce has 24 B at 3.05 Å. B has 5 B (1 at 1.66 and 4 at 1.76 Å) and 4 Ce at 3.05 Å.", "Formation energy: −0.571 eV per atom, from fcc Ce (space group Fm-3m, antiferromagnetic in LAK) and α-rhombohedral B (space group R-3m).", "Magnetism: undecided, since the states that were compared may fill their orbitals differently. The results here are for the one that ends lowest, which is antiferromagnetic, with no net moment. Spins are opposed in 1/3 of the Ce–Ce pairs at 4.15 Å and in 2/3 at 5.87 Å. The spins form alternating (100) layers, 4.2 Å apart. The moments within atomic spheres, whose radii are about 0.4 of each atom's shortest bond and so grow with it, are Ce ±1.11 μB.", "This is the lowest state found from five collinear starts. On the structure relaxed from parallel spins, rougher runs with fewer k-points give the states these energies in meV per Ce, by the share of Ce–Ce pairs that are opposed: this order (1/3 at 4.15 Å), −286; 2/3 at 4.15 Å, −198; parallel, 0; all at 4.15 Å, +62. With each relaxed and with the full k-points, this state lies 261 meV per Ce below parallel spins. The list leaves out the state without moments, which lies at +98.", "In our runs on such 4f spins, the parallel order and the best opposed one mostly lie within a few meV, so a difference this large probably comes from another filling of the 4f orbitals. It isn't counted as a coupling of the spins, and the order is in doubt.", "Band gap (LAK): none, so it is a metal. The density of states at the Fermi level, averaged over about 0.1 eV, is 0.38 per eV per atom."], "on_the_method": {"caveats": ["In our runs on such 4f spins, the parallel order and the best opposed one mostly lie within a few meV, so a difference this large probably comes from another filling of the 4f orbitals. It isn't counted as a coupling of the spins, and the order is in doubt."]}}, "run_times": {"this_calculation": ["VASP, LAK single point, 9 runs: from 31 s (7 atoms, 500 k-points, light settings) to 13 min (7 atoms, 500 k-points, spin-polarised, light settings) on 4 vCPUs (Intel Xeon), summing to 46 min.", "The learned potential PET-OMat, finite-difference Hessian to precondition DFT's relaxation, 3 runs: from 9 s to 10 s (both of those: 7 atoms) on 4 vCPUs (AMD EPYC), summing to 28 s.", "VASP, LAK relaxation, 2 runs (7 atoms, spin-polarised, 3 steps): 3.5 min (686 k-points) and 10 min (250 k-points) on 4 vCPUs (Intel Xeon).", "VASP, LAK relaxation (14 atoms, 150 k-points, spin-polarised, 3 steps): 6.7 min on 16 vCPUs (AMD EPYC).", "VASP, LAK single point with band energies (14 atoms, 300 k-points, bands at 108 k-points, spin-polarised): 8.2 min on 16 vCPUs (AMD EPYC).", "Together these used 8.0 vCPU-hours."]}}